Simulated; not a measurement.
{"formula": "Cs2MnBr5", "space_group": "P4/mmm", "property": "refractive index and optical absorption", "method": {"name": "r²SCAN+U+rVV10 by independent particles, moved to HSE06's gap, without excitons, local fields, phonons or spin–orbit coupling", "program": "dft", "known_error": "We have no test on magnets, and in our tests on 54 other crystals with direct gaps over 1.2 eV, it missed the refractive index measured below the gap by 3% on average."}, "notes": ["The onsets share the error of HSE06's gap. We have no test on such magnets, and in our tests on 44 magnetic insulators of 3d metals HSE06 missed the measured gap by 0.7 eV on average.", "The remaining notes are on the crystal's structure and ground state.", "In our tests on five chlorides and bromides, the gap in r²SCAN with a U was up to 1.5 eV too narrow.", "r²SCAN+U+rVV10 can choose the wrong magnetic order, or give one to a crystal that really has none."], "caution": "Some of these results are doubtful; see the notes after them.", "values": {"refractive_index_at_long_wavelengths": 1.93, "electronic_permittivity": 3.74, "refractive_index_at_589_nm": 2.06, "refractive_index_at_589_nm_by_polarisation": {"across c": 2.23, "along c": 1.79}, "birefringence_at_long_wavelengths": 0.251, "birefringence_at_589_nm": 0.434, "abbe_number": null, "onset_of_direct_absorption_at_1_per_μm_eV": 1.54, "onset_above_band_gap_eV": 0.05, "onset_of_direct_absorption_at_10_per_μm_eV": 1.96, "direct_absorption_at_589_nm_per_μm": 14, "efficiency_of_an_ideal_solar_cell_0.5_μm_thick_by_direct_absorption_percent": 28.8}, "structure": {"cell": {"a": 7.379, "c": 5.446}, "sites": [["Cs", "2e", 0, 0.5, 0.5], ["Mn", "1a", 0, 0, 0], ["Br", "1b", 0, 0, 0.5], ["Br", "4j", 0.2396, 0.2396, 0]], "relaxed_in": "r²SCAN+U+rVV10 (U = 1.7 eV on Mn)", "starting_structure": "a calculated one, made by putting other elements into a structure from the Materials Project or the Crystallography Open Database and relaxing it with the learned potential PET-OMat"}, "ground_state": {"method": "r²SCAN+U+rVV10", "program": "dft", "energy_above_hull_meV_per_atom": 36, "magnetic_order": "antiferromagnetic"}, "notes_on_the_results": {"notes": ["Every transition is moved up by 0.81 eV, which makes the least direct gap 1.49 eV, as in HSE06. That is also its band gap.", "The transition across r²SCAN+U+rVV10's least direct gap is forbidden or nearly so: its Kane energy 2|p|²/m is under 0.01 eV. The first transition at that point whose mean Kane energy is 1 eV or more lies 2.48 eV higher.", "Some polarisation reaches 1 per μm at 1.53 eV, and at 4.77 eV all of them do, a spread of 3.24 eV. By axis, it is first reached at 1.53 eV across c and 4.77 eV along c. In between, the strongest absorption falls back to 0.65 per μm, at 3.12 eV.", "Up to 8 eV, the mean ε₂, smoothed by 0.1 eV, has peaks of 2.7 at 2.1 eV, 2.0 at 3.9 eV, 2.5 at 4.9 eV and 1.4 at 7.1 eV.", "Light of 589 nm lies above the direct gap, so the index there is the real part of a complex one, which we haven't tested and which can change fast with the wavelength. The mean index doesn't rise from 656 nm to 486, where it is 2.34 and 1.66, so it has no Abbe number.", "Sunlight (AM1.5G) offers 29.4 mA/cm² above the band gap of 1.49 eV, of which a film 500 nm thick on a mirror, with no reflection at its front, absorbs 26.3. With only the radiative loss of a perfect absorber with that gap, a film's efficiency would be 28.8%. That is as uncertain as the absorption near the edge.", "The shift exceeds the gap that it corrects, so the strength of the absorption near the edge is uncertain. Where that absorption is strong, the index is uncertain too, even at long wavelengths. In a magnet one shift for all transitions is crude, and those within an ion's own shell, which colour many such crystals, are missing."]}, "run_times": {"this_property": ["HSE06 single point with band energies (16 atoms, 16 k-points, bands at 2 k-points, spin-polarised): 26 s on 16 vCPUs (AMD EPYC).", "r²SCAN+U+rVV10 single point with independent-particle optics (16 atoms, 4×4×4 k-mesh, 178 bands, k·p interpolation between the k-points, spin-polarised): 30 s on 16 vCPUs (AMD EPYC).", "r²SCAN+U+rVV10 single point with independent-particle optics (16 atoms, 4×4×4 k-mesh, 1 k-point for the optics, 38 empty bands, spin-polarised): 21 s on 16 vCPUs (AMD EPYC).", "Together these used 21 vCPU-minutes."]}}